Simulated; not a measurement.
{"formula": "SmOs4B4", "space_group": "P4_2/n", "property": "plasma frequency and Fermi velocity", "method": {"name": "r²SCAN", "program": "Our DFT code and BoltzTraP2 26.3.1", "known_error": "In our tests on 28 metals, its plasma frequencies missed the measured ones by 13% in the median and were mostly too high, most of all in the magnets Fe and FeSn, at 1.7 and 2.6 times the measured."}, "notes": ["BoltzTraP2 interpolated the bands from 888 irreducible k-points. The sums over the Fermi surface are at 300 K, without spin–orbit coupling. The plasma frequency is Drude's, unscreened. All electrons are taken to have one mean free path λ, which isn't calculated. Correlations that make electrons heavier are left out.", "The remaining notes are on the crystal's structure and ground state.", "Sm is calculated as trivalent, with its 4f electrons held in the core, so their moment and levels are left out. Its PAW file is pslibrary's, regenerated with an added f projector that was set by agreement with VASP.", "The ground state's values with spin–orbit coupling are our DFT code's without it, plus the changes that VASP finds in r²SCAN, since our DFT code can't add it with our PAW files that hold 4f electrons in the core."], "values": {"plasma_frequency_eV": 2.05, "rms_fermi_velocity_1e5_m_per_s": 1.62, "resistivity_times_mean_free_path_1e-16_ohm_m2": 20.7, "lowest_plasma_frequency_eV": 2.0, "highest_plasma_frequency_eV": 2.08, "resistivity_times_mean_free_path_along_best_axis_1e-16_ohm_m2": 20.7, "resistivity_times_mean_free_path_along_worst_axis_1e-16_ohm_m2": 20.7}, "structure": {"origin_choice": 2, "cell": {"a": 7.559, "c": 3.991}, "sites": [["Sm", "2a", 0.25, 0.25, 0.25], ["Os", "8g", 0.1042, 0.6432, 0.1372], ["B", "8g", 0.0312, 0.914, 0.1391]], "relaxed_in": "r²SCAN", "starting_structure": "a calculated one from the Materials Project"}, "ground_state": {"method": "r²SCAN", "program": "our DFT code", "energy_above_hull_meV_per_atom": 0, "magnetic_order_without_4f_moments": "none"}, "notes_on_the_results": {"notes": ["The plasma frequency is 2.08 eV in the ab plane and 2.00 along c, with a root mean square of 2.05. On their own k-mesh, these sums have 0.78 states per eV and atom at the Fermi level."]}, "run_times": {"this_property": ["Our DFT code, r²SCAN single point with band energies, 7 runs (18 atoms, 192 k-points): from 11 s (bands at 50 k-points) to 53 s (bands at 888 k-points) on 16 vCPUs (AMD EPYC), summing to 3.1 min.", "BoltzTraP2, band interpolation and Boltzmann transport, 4 runs (18 atoms, 7 bands): from 3 s (131 irreducible k-points) to 5 s (888 irreducible k-points) on 4 vCPUs (AMD EPYC), summing to 16 s.", "Together these used 51 vCPU-minutes."]}}